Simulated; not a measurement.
{"formula": "MgSnTeO6", "space_group": "P321", "property": "spin–orbit splittings at the band edges", "method": {"name": "r²SCAN with spin–orbit coupling", "program": "dft", "known_error": "In our tests on 11 semiconductors with no atom heavier than tellurium, r²SCAN's split-off energies were typically 5% under the measured ones (in Carrier and Wei, arXiv:cond-mat/0403409), while its gaps are usually too narrow, and its spin splittings have had only one test against measurement (Sakano et al., arXiv:1205.3005)."}, "notes": ["The bands, and so the gap, were made self-consistent with spin–orbit coupling, with no atom moved.", "Coordinates of k are in the reciprocal axes of the conventional cell.", "The remaining notes are on the crystal's structure and ground state.", "The gap in r²SCAN is typically 20 to 30% too narrow, by our tests."], "values": {"r²SCAN_gap_without_the_coupling_eV": 2.94, "r²SCAN_gap_with_the_coupling_eV": 2.94, "valence_top_at": "near k = (0, 0, 0.25)", "conduction_bottom_at": "Γ", "valence_spin_splitting_meV": 5, "conduction_spin_splitting_meV": 0, "conduction_spin_splitting_coefficient_α_eV_Å": "under 0.05"}, "structure": {"cell": {"a": 8.748, "c": 4.696}, "sites": [["Mg", "3e", 0.3669, 0, 0], ["Sn", "3f", 0.6979, 0, 0.5], ["Te", "1a", 0, 0, 0], ["Te", "2d", "1/3", "2/3", 0.4879], ["O", "6g", 0.0937, 0.2105, 0.2246], ["O", "6g", 0.1227, 0.5845, 0.2639], ["O", "6g", 0.2211, 0.454, 0.7173]], "relaxed_in": "r²SCAN", "starting_structure": "a guess, made by putting other elements into another crystal's structure, and relaxing or resizing it with learned potentials"}, "ground_state": {"method": "r²SCAN", "program": "dft", "energy_above_hull_meV_per_atom": 0, "magnetic_order": "none"}, "notes_on_the_results": {"notes": ["Without the coupling, neither edge is a threefold level that lies clear of the other bands, so no split-off energy is given.", "Spins at the valence edge: the band's two branches lie 4.8 meV apart. The edge is a valley away from the k-points at which time reversal makes them meet, so it has no linear coefficient.", "Spins at the conduction edge: the band's two branches lie within 1 meV of each other. Near Γ they have no splitting that is linear in k, or one with a coefficient under 0.05 eV Å. The fit gives about 0.013, which is too small to be resolved here."]}, "run_times": {"this_property": ["r²SCAN+SOC single point with band energies (27 atoms, 36 k-points, with a search for the band edges over many further k-points): 74 s on 16 vCPUs (AMD EPYC)."]}}